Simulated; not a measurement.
{"formula": "Na2AgPbF8", "space_group": "Cmmm", "property": "relaxed structure and formation energy", "method": {"name": "r²SCAN", "program": "dft", "known_error": "On oxides and halides in our tests, it missed measured formation enthalpies by 0.07 eV per atom and volumes by 1% on average. Its competing phases and elements may have used any of our builds. Put on one zero, their energies agreed within 0.13 meV per atom in nine of ten, but about one magnetic run in fifty ended in another state."}, "notes": ["A learned potential took the relaxation's first steps, and DFT finished it. No distortion of lower symmetry was looked for, except any that an order of spins or orbitals brings, so the crystal may be unstable against one.", "The values with spin–orbit coupling rest on a further run, with no atom moved and the spins started along c. All the others leave it out. In our tests on four compounds of Pb, formation energies lay 0.12 eV per atom below measured enthalpies on average without the coupling, and 0.03 below with it.", "The hull is built from a list of measured and predicted phases of these elements, in the same method. Most of those were relaxed by a learned potential and then loosely by DFT, which in a few left the potential's cell as it was.", "In our tests the cohesive energies of 22 transition metals missed by 0.4 eV per atom on average, and a compound carries its elements' errors in proportion.", "Without spin–orbit coupling, which lowers free atoms of Tl, Pb, Bi and Po, the cohesive energy is too high.", "A label such as F1 counts that element's sites, in the structure's order.", "The formation energy is relative to bcc Na, fcc Ag, fcc Pb and F₂ molecules.", "Our list of phases has no other structure of this formula, so none was compared.", "Its gap is called direct or indirect in the zone of the magnetic cell, which is twice as large as the crystal's primitive cell and folds its bands.", "r²SCAN can choose the wrong magnetic order, or give one to a crystal that really has none."], "caution": "Some of these results are doubtful; see the notes after them.", "structure": {"cell": {"a": 6.941, "b": 7.295, "c": 7.078}, "sites": [["Na", "4k", 0, 0, 0.2414], ["Ag", "2b", 0.5, 0, 0], ["Pb", "2c", 0.5, 0, 0.5], ["F", "4g", 0.2104, 0, 0], ["F", "4h", 0.2035, 0, 0.5], ["F", "8n", 0, 0.3114, 0.278]], "relaxed_in": "r²SCAN", "before_relaxation": {"source": "a calculated one from the Alexandria database", "space_group": "P-1", "cell": {"a": 4.708, "b": 5.372, "c": 7.312, "alpha": 88.33, "beta": 89.48, "gamma": 86.41}, "sites": [["Na", "2i", 0.4876, 0.4976, 0.758], ["Ag", "1a", 0, 0, 0], ["Pb", "1b", 0, 0, 0.5], ["F", "2i", 0.1529, 0.2298, 0.288], ["F", "2i", 0.1539, 0.1925, 0.7292], ["F", "2i", 0.3287, 0.7328, 0.9983], ["F", "2i", 0.352, 0.7438, 0.4938]]}}, "values": {"formation_energy_eV_per_atom": -2.233, "energy_above_hull_meV_per_atom": 32, "cohesive_energy_eV_per_atom": 3.47, "band_gap_eV": 1.31, "gap_is_direct": false, "least_direct_gap_eV": 1.34, "density_g_per_cm3": 4.75, "volume_Å3_per_atom": 14.93, "magnetic_order": "antiferromagnetic", "kind_of_order_is_decided_in_this_method": true, "net_moment_μB_per_formula_unit": 0.0, "formation_energy_with_spin_orbit_eV_per_atom": -2.209, "band_gap_with_spin_orbit_eV": 1.29, "dimensions_of_bonding": 3, "is_polar": false, "nearest_neighbours_Å": {"Ag–F": 2.01, "Pb–F": 2.06, "Na–F": 2.25}, "neighbours": {"Na": "6 F (2 at 2.25, 2 at 2.29 and 2 at 2.31 Å) [NaF₆ octahedron, angles 75 to 102°]", "Ag": "6 F (2 at 2.01 and 4 at 2.40 Å, the nearest two 180° apart) [AgF₆ octahedron, uneven bonds, angles 70 to 110°]", "Pb": "6 F (2 at 2.06 and 4 at 2.09 Å) [PbF₆ octahedron, angles 82 to 98°]", "F1": "1 Ag at 2.01 Å and 2 Na at 2.25 Å", "F2": "1 Pb at 2.06 Å and 2 Na at 2.31 Å", "F3": "1 Pb at 2.09 Å, 1 Na at 2.29 Å and 1 Ag at 2.40 Å"}, "shortest_distances_of_other_pairs_Å": {"Na–Na": 3.42, "Ag–Pb": 3.54, "Na–Ag": 3.87, "Na–Pb": 3.92}, "lowest_mixture_of_other_formulas": [{"formula": "Na2PbF6", "space_group": "P4_2/mnm", "share_of_atoms": 0.75, "formation_energy_eV_per_atom": -2.577, "structure_is_by_analogy": true}, {"formula": "AgF2", "space_group": "Pbca", "share_of_atoms": 0.25, "formation_energy_eV_per_atom": -1.328, "structure_is_from": "the Materials Project"}], "energy_above_that_mixture_meV_per_atom": 32}, "notes_on_the_results": {"notes": ["The crystal's relaxation began in space group P-1 with 12 atoms in the primitive cell, and ended within 0.03 Å of the higher symmetry of space group Cmmm.", "Through its 6 F, Na shares edges with 2 Na, and corners with 4 Ag and 4 Pb. Through its 6 F, Ag shares edges with 2 Pb, and corners with 8 Na. Through its 6 F, Pb shares edges with 2 Ag, and corners with 8 Na.", "Without a U, the gap in r²SCAN of a compound with moments on an open d shell can be several times too narrow."]}, "run_times": {"relaxation_and_ground_state": ["The learned potential PET-MAD, first guess at the structure, which DFT may not use (12 atoms): 10 s on 4 vCPUs (AMD EPYC).", "r²SCAN single point, 4 runs (12 atoms): from 9 s (60 k-points, light settings) to 22 s (64 k-points, spin-polarised, light settings) on 4 vCPUs (Intel Xeon), summing to 64 s.", "r²SCAN single point, 13 runs (spin-polarised, light settings): from 7 s (24 atoms, 32 k-points) to 19 s (24 atoms, 84 k-points) on 16 vCPUs (Intel Xeon), summing to 2.4 min.", "r²SCAN relaxation, 8 runs (spin-polarised): from 11 s (24 atoms, 30 k-points, 2 steps) to 37 s (24 atoms, 120 k-points, 2 steps) on 16 vCPUs (Intel Xeon), summing to 3.0 min.", "r²SCAN single point with band energies, 3 runs (24 atoms, spin-polarised): from 10 s (16 k-points, bands at 12 k-points) to 87 s (120 k-points, bands at 115 k-points) on 16 vCPUs (Intel Xeon), summing to 3.0 min.", "r²SCAN+SOC single point with band energies (24 atoms, 16 k-points, bands at 12 k-points): 63 s on 16 vCPUs (Intel Xeon).", "Together these used 2.6 vCPU-hours."]}}